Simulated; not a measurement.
{"formula": "Sc3SbS", "space_group": "C2/c", "property": "electric field gradients and quadrupole couplings", "method": {"name": "r²SCAN", "program": "dft", "known_error": "In our tests on 74 crystals, 83 quadrupole couplings of various elements lay typically 10% from the measured ones, and within 25% four times in five, though small ones can be far off."}, "notes": ["The gradients are for atoms at rest. Vzz is the tensor's principal value of largest size. A coupling is the size of eQVzz/h, for the isotope's tabulated quadrupole moment Q (Stone, IAEA, INDC(NDS)-0833, 2021). A site's number counts its element's sites in the structure's order.", "Spin–orbit coupling is left out, which can move the gradients at and beside Sb. In our tests it moved some heavy elements' by next to nothing, and Bi's in Bi₂Se₃ by over half."], "caution": "Some of these results are doubtful; see the notes after them.", "structure": {"cell": {"a": 11.005, "b": 13.105, "c": 6.112, "beta": 97.4}, "sites": [["Sc", "8f", 0.1009, 0.1436, 0.0412], ["Sc", "8f", 0.1301, 0.2956, 0.6264], ["Sc", "8f", 0.135, 0.428, 0.1156], ["Sb", "8f", 0.1684, 0.0814, 0.52], ["S", "4e", 0, 0.2902, 0.25], ["S", "4e", 0, 0.5632, 0.25]], "relaxed_in": "r²SCAN", "starting_structure": "a calculated one from the Alexandria database"}, "values": {"sites": {"Sc1": {"Vzz_1e21_V_per_m2": -2.28, "asymmetry": 0.41, "isotope": "45Sc", "quadrupole_coupling_size_MHz": 12.1, "highest_NQR_line_MHz": 2.56}, "Sc2": {"Vzz_1e21_V_per_m2": 1.24, "asymmetry": 0.81, "isotope": "45Sc", "quadrupole_coupling_size_MHz": 6.6, "highest_NQR_line_MHz": 1.32}, "Sc3": {"Vzz_1e21_V_per_m2": 1.12, "asymmetry": 0.29, "isotope": "45Sc", "quadrupole_coupling_size_MHz": 5.97, "highest_NQR_line_MHz": 1.27}, "Sb": {"Vzz_1e21_V_per_m2": 9.94, "asymmetry": 0.21, "Vzz_axis": "at 73° to its shortest bond (to Sc)", "isotope": "121Sb", "quadrupole_coupling_size_MHz": 130, "highest_NQR_line_MHz": 38.8}, "S1": {"Vzz_1e21_V_per_m2": 1.16, "asymmetry": 0.91, "isotope": "33S", "quadrupole_coupling_size_MHz": 1.95, "highest_NQR_line_MHz": 1.1}, "S2": {"Vzz_1e21_V_per_m2": 0.82, "asymmetry": 0.54, "isotope": "33S", "quadrupole_coupling_size_MHz": 1.38, "highest_NQR_line_MHz": 0.723}}}, "ground_state": {"method": "r²SCAN", "program": "dft", "energy_above_hull_meV_per_atom": 117, "magnetic_order": "none"}, "notes_on_the_results": {"notes": ["By Löwdin's projections, Sb's p orbital along the axis of Vzz holds 1.31 electrons, and the two across it 1.38 each on average. These counts move charge from anions to cations, so they compare only between sites with like neighbours, and to about 0.03 electron. In our tests an imbalance of under 0.2 electron followed the gradient poorly.", "At Sc1, Sc2, Sc3, S1 and S2, a coarser mesh of k-points may change the gradient by up to a quarter, or by 0.04 × 10²¹ V/m² where it is small.", "Where the asymmetry is near 1, Vzz's sign and axis say little."]}, "run_times": {"this_property": ["r²SCAN single point with electric field gradients, 2 runs (20 atoms): 22 s (224 k-points) and 39 s (480 k-points) on 16 vCPUs (AMD EPYC).", "r²SCAN single point (20 atoms, 224 k-points): 35 s on 16 vCPUs (AMD EPYC).", "Together these used 26 vCPU-minutes."]}}